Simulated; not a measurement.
{"formula": "Ag2PSe4", "space_group": "Cmcm", "property": "lattice thermal conductivity", "of": {"temperature_K": 300}, "method": {"name": "the phonons' Boltzmann equation with three-phonon, four-phonon and isotope scattering but none by electrons, and wave-like tunnelling between branches, on forces from r²SCAN", "program": "The DFT code, phono3py 4.13 and FourPhonon 1.3, with our own scripts for the force constants", "known_error": "In our tests near 300 K, some in PBEsol, crystals that were too anharmonic for this method or had imaginary modes came out at 0.3 to 4 times the measured value."}, "notes": ["The crystal is taken as perfectly ordered, and any mixing of its elements on one kind of site, as in a solid solution, would usually lower the conductivity, and greatly if their masses differ widely.", "In r²SCAN the crystal has no gap, or one of under 0.1 eV. Heat that electrons carry, which is most of a good metal's, is left out, and so is their scattering of phonons. In our test, InAs, InSb and black phosphorus, whose calculated gaps are under 0.1 eV, came within 13% of their measured conductivities. Cu, TiC and θ-TaN came within 15% of the lattice's part in published calculations that have that scattering, but W was 4 times as high. Al was about 2 to 3.5 times as high as published even without it. TiN, HfN, TaC and NbC, which were checked for their high values, were 4 to 9 times as high as published lattice parts.", "An element's sites are numbered in the order in which the structure lists them.", "The supercells' electrons are smeared by 0.2 eV, which weakens any anomaly that comes from the Fermi surface.", "Wavevectors q are in the reciprocal axes of the conventional cell. After ≡ comes the shortest equivalent one."], "caution": "Some of these results are doubtful; see the notes after them.", "values": {"conductivity_W_per_m_K": null}, "structure": {"cell": {"a": 7.322, "b": 12.549, "c": 7.362}, "sites": [["Ag", "8g", 0.2069, 0.1707, 0.25], ["P", "4c", 0, 0.878, 0.25], ["Se", "8f", 0, 0.2517, 0.5301], ["Se", "8g", 0.2436, 0.4626, 0.25]], "relaxed_in": "r²SCAN", "starting_structure": "a calculated one from the Alexandria database"}, "ground_state": {"method": "r²SCAN", "program": "dft", "energy_above_hull_meV_per_atom": 102, "magnetic_order": "none"}, "notes_on_the_results": {"notes": ["The conductivity isn't settled, since at 300 K the calculated widths of its phonons are on average 21.4% of their frequencies, counting none as over 100%, and we trust this perturbation theory only up to 8%. The fitted force constants give no imaginary phonon.", "The solution itself came to 0.32 W/(m K), as a mean over directions. That and the figures below may be far off, and count as no values. In our tests, crystals that were too anharmonic mostly came out at 0.4 to 0.9 times their measured conductivities, but CuI at 4 times. The force constants were fitted to the forces in 100 randomly displaced supercells, without the long-range forces of Born charges, which need a gap.", "By direction, the solution came to 0.33 W/(m K) along a, 0.30 along b and 0.33 along c.", "The heat capacity is 1.62 MJ/(m³ K). In displacements as large as classical thermal motion's, the cubic forces are 25% of the harmonic ones. The strongest bonds set that figure, which says little of a loosely held atom. Over all the modes, most of which carry little heat, the phonons' widths are on average 21.4% of their frequencies. Four-phonon collisions make 32% of the scattering of those that carry the heat.", "Half of the heat is carried by phonons below 22 cm⁻¹, and nine tenths below 106, in a spectrum that reaches 458 and whose widest gap runs from 228 to 320. Half is carried by free paths of over 2.3 nm, in modes that hold 0.87% of the heat capacity. Half is carried by phonons that are faster than 1.2 km/s, and half by those that live longer than 1.7 ps. These medians follow whichever modes still carry the heat, so more scattering can raise them.", "By frequency, in steps of 20 cm⁻¹ from zero, the shares of the heat are 47, 27, 9, 4, 2, 3, 3 and 0%, with 5% above 160. By branch, counted from the lowest at each wavevector, the first 6 carry 14, 39, 9, 4, 7 and 2%, and the other 36 together 25%.", "These are the 8 modes with the largest shares of the heat on this mesh of 490 wavevectors, each with its number of equivalent wavevectors, its frequency, speed and lifetime, and their joint share: branch 2 at q = (0, 1/5, 0), ×2, 7 cm⁻¹, 1.2 km/s, 84 ps, 6.6%; branch 2 at q = (1/7, 1/5, 0), ×4, 13 cm⁻¹, 1.6 km/s, 22 ps, 6.2%; branch 2 at q = (1/7, 0, 0), ×2, 8 cm⁻¹, 1.3 km/s, 51 ps, 6.0%; branch 2 at q = (0, 0, 1/7), ×2, 8 cm⁻¹, 1.2 km/s, 23 ps, 2.4%; branch 3 at q = (1/7, 0, 0), ×2, 19 cm⁻¹, 2.8 km/s, 3.7 ps, 2.0%; branch 2 at q = (0, 1/5, 1/7), ×4, 14 cm⁻¹, 1.5 km/s, 7.2 ps, 1.9%; branch 2 at q = (1/7, 1/5, 1/7), ×8, 16 cm⁻¹, 1.4 km/s, 4.0 ps, 1.7%; branch 5 at q = (1/7, 1/5, 1/7), ×8, 28 cm⁻¹, 2.0 km/s, 2.1 ps, 1.7%. The modes nearest Γ also stand for the longer waves that the mesh misses, so their shares, and those of the lowest frequencies, depend on the mesh. The four-phonon rates are sampled at random, so the lifetime and share of a mode that is scattered mostly that way can be far off.", "It would be 38% higher without four-phonon scattering, the same with one isotope of each element, and the same by relaxation times, which treat every collision as resisting the flow. Tunnelling between modes gives 57% of it, or 0.18 W/(m K), which is left out of the shares of the heat above. Our own correction for the longest sound waves, which phono3py's mesh samples poorly, gives 6% of the conductivity. In grains of 100 nm, whose walls scatter every phonon, it is 0.30 W/(m K), or 94% as much. That includes 0.18 W/(m K) of tunnelling, which was calculated again with the walls' scattering added to the modes' widths. Of the heat in those grains, tunnelling aside, half is carried below 25 cm⁻¹ and nine tenths below 114, and the lowest three branches carry 57%. With tunnelling, the conductivity within such a grain is 0.31 W/(m K) along a, 0.28 along b and 0.33 along c. Tunnelling isn't calculated again for the mean values without four-phonon scattering and with one isotope of each element, but is held at 0.18 W/(m K).", "By the fitted force constants, the lowest optical mode at Γ is 22 cm⁻¹, moving the atoms mostly along c, with 87% of its kinetic energy on Se (85% on Se2) and 13% on Ag; and the lowest mode of the waves that double the cell, at the zone-boundary point q = (1, 0, 0) ≡ (0, 1, 0), is 11 cm⁻¹, with 57% of its kinetic energy on Ag and 43% on Se (29% on Se1 and 14% on Se2). Under 40 cm⁻¹ the fit can be off by tens of cm⁻¹, and can hide a weak instability. A mode can be low because its atoms are heavy, so these shares needn't show which atom is held most loosely.", "At 300 K its phonons are strongly damped. Heat then also shifts their frequencies, which is left out, and can change the value by a third or more.", "In its harmonic spectrum, by frozen waves, a mode at Γ or on the zone's boundary is too soft, beside the calculation's noise, to be sure of its frequency or that it's real."]}, "run_times": {"this_property": ["Drawing of randomly displaced supercells: 2 s on 4 vCPUs (AMD EPYC).", "r²SCAN single point, 104 runs: from 25 s (42 atoms, 24 k-points) to 2.2 min (70 atoms, 48 k-points) on 16 vCPUs, summing to 2.0 h.", "phono3py and FourPhonon, phonon Boltzmann transport with three-phonon scattering and randomly sampled four-phonon processes, after a fit of force constants to given forces (14 atoms, 490 three-phonon q-points): 3.6 min on 16 vCPUs (AMD EPYC).", "Together these used 33 vCPU-hours."]}}